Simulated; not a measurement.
{"formula": "C18H16CdN14O2", "space_group": "P-1", "property": "band gap under pressure", "method": {"name": "r²SCAN+rVV10, from cells of slightly less and more volume with the shape and atoms relaxed, at 0 K", "program": "dft", "known_error": "In our tests of r²SCAN on nine mostly stiff crystals without moments, the gap's dE/d ln V was on average 1.0 eV from the measured one and its dE/dP 7 meV per GPa, though a soft crystal's error per GPa can be many times that."}, "notes": ["Its molecules, chains or layers are only weakly bound to one another, so the modulus, and any slope per GPa, is rough.", "The remaining notes are on the crystal's structure and ground state.", "The gap in r²SCAN+rVV10 is typically 20 to 30% too narrow, by our tests."], "values": {"gap_slope_with_pressure_meV_per_GPa": null, "gap_slope_with_log_volume_eV": null, "least_direct_gap_slope_with_log_volume_eV": 2.18, "hydrostatic_bulk_modulus_GPa": 18.5}, "structure": {"cell": {"a": 7.392, "b": 7.698, "c": 9.393, "alpha": 98.61, "beta": 96.7, "gamma": 110.81}, "sites": [["Cd", "1a", 0, 0, 0], ["C", "2i", 0.0847, 0.0938, 0.3522], ["C", "2i", 0.1171, 0.3548, 0.2907], ["C", "2i", 0.2584, 0.7248, 0.5078], ["C", "2i", 0.2788, 0.5603, 0.5379], ["C", "2i", 0.356, 0.8949, 0.6079], ["C", "2i", 0.3914, 0.5633, 0.6685], ["C", "2i", 0.4103, 0.9176, 0.1623], ["C", "2i", 0.4749, 0.9018, 0.7376], ["C", "2i", 0.4883, 0.7339, 0.7674], ["O", "2i", 0.1941, 0.2529, 0.9046], ["N", "2i", 0.0521, 0.1705, 0.2356], ["N", "2i", 0.166, 0.2191, 0.4756], ["N", "2i", 0.1809, 0.7011, 0.0012], ["N", "2i", 0.1863, 0.3864, 0.4349], ["N", "2i", 0.2453, 0.884, 0.0669], ["N", "2i", 0.3016, 0.6277, 0.0534], ["N", "2i", 0.4481, 0.7594, 0.1555], ["H", "2i", 0.0421, 0.943, 0.3447], ["H", "2i", 0.1174, 0.4623, 0.2291], ["H", "2i", 0.1668, 0.7202, 0.4072], ["H", "2i", 0.2324, 0.3843, 0.9598], ["H", "2i", 0.3137, 0.247, 0.8715], ["H", "2i", 0.3425, 0.0241, 0.5849], ["H", "2i", 0.4037, 0.4336, 0.6909], ["H", "2i", 0.4241, 0.2632, 0.1308]], "relaxed_in": "r²SCAN+rVV10", "starting_structure": "a measured one from the Crystallography Open Database"}, "ground_state": {"method": "r²SCAN+rVV10", "program": "dft", "energy_above_hull_meV_per_atom": 229, "band_gap_eV": 3.25, "magnetic_order": "none"}, "notes_on_the_results": {"notes": ["With 2% less and more volume (steps of 0.02 in ln V), and the shape and atoms relaxed, the pressure changes by +0.40 and −0.34 GPa, which is a bulk modulus of 18.5 GPa. Each 1% of volume changes a by 0.47%, b by 0.18% and c by 0.50%, and the angles too.", "The r²SCAN+rVV10 gap changes by −45 meV when squeezed and by +34 meV when stretched. Those make no single slope, as the bottom of the conduction bands moves to another k-point when stretched. The squeezed side alone gives a dE/d ln V of 2.25 eV and the stretched side 1.69, and neither counts as a result.", "The least direct gap changes by −45 meV when squeezed and by +42 meV when stretched, so its dE/d ln V is 2.18 eV and its dE/dP is −118.3 meV per GPa."]}, "run_times": {"this_property": ["r²SCAN+rVV10 relaxation in a fixed cell, 11 runs (51 atoms, 100 k-points): from 35 s (1 step) to 1.9 min (11 steps) on 16 vCPUs (AMD EPYC), summing to 15 min.", "r²SCAN+rVV10 single point with band energies, 3 runs (51 atoms): from 16 s (24 k-points, bands at 54 k-points) to 19 s (18 k-points, bands at 53 k-points) on 16 vCPUs (AMD EPYC), summing to 52 s.", "Together these used 4.3 vCPU-hours."]}}